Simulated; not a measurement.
{"formula": "CH3N5OZn", "space_group": "Pbcm", "property": "refractive index and optical absorption", "method": {"name": "r²SCAN+rVV10 by independent particles, moved to HSE06's gap, without excitons, local fields, phonons or spin–orbit coupling", "program": "dft", "known_error": "In our tests on 54 crystals with direct gaps over 1.2 eV, it missed the refractive index measured below the gap by 3% on average, while Abbe numbers were about a quarter too high, and absorption near the edge was often only half the measured."}, "notes": ["Local fields would lower the index and the absorption most for light polarised perpendicular to its layers. In our tests on four layered semiconductors, that index less the one within the layers was 0.2 to 0.6 too high, so a large birefringence may be half the real one, and a small one many times too small or of the wrong sign.", "Coordinates of k are in the reciprocal axes of the conventional cell.", "The remaining notes are on the crystal's structure and ground state.", "The gap in r²SCAN+rVV10 is typically 20 to 30% too narrow, by our tests."], "values": {"refractive_index_at_long_wavelengths": 1.73, "electronic_permittivity": 3.0, "refractive_index_at_589_nm": 1.76, "refractive_index_at_589_nm_by_polarisation": {"along a": 1.85, "along b": 1.85, "along c": 1.56}, "birefringence_at_long_wavelengths": 0.274, "birefringence_at_589_nm": 0.295, "abbe_number": 39, "onset_of_direct_absorption_at_1_per_μm_eV": 5.01, "onset_above_band_gap_eV": 0.12, "onset_of_direct_absorption_at_10_per_μm_eV": 5.3, "direct_absorption_at_589_nm_per_μm": 0, "efficiency_of_an_ideal_solar_cell_0.5_μm_thick_by_direct_absorption_percent": 0.0}, "structure": {"cell": {"a": 6.252, "b": 10.347, "c": 6.512}, "sites": [["Zn", "4d", 0.25, 0.2135, 0.25], ["C", "4d", 0.0489, 0.4753, 0.25], ["O", "4c", 0.4008, 0.25, 0], ["N", "4d", 0.0192, 0.3467, 0.25], ["N", "4d", 0.1441, 0.0333, 0.25], ["N", "4d", 0.1959, 0.828, 0.25], ["N", "4d", 0.2372, 0.5357, 0.25], ["N", "4d", 0.2912, 0.9378, 0.25], ["H", "4c", 0.5545, 0.25, 0], ["H", "4d", 0.2415, 0.6337, 0.25], ["H", "4d", 0.3769, 0.4854, 0.25]], "relaxed_in": "r²SCAN+rVV10", "starting_structure": "a measured one from the Crystallography Open Database"}, "ground_state": {"method": "r²SCAN+rVV10", "program": "dft", "energy_above_hull_meV_per_atom": 152, "magnetic_order": "none"}, "notes_on_the_results": {"notes": ["Every transition is moved up by 1.09 eV, which makes the least direct gap 4.89 eV, as in HSE06. That is also its band gap.", "The transition across r²SCAN+rVV10's least direct gap, at the zone-boundary point k = (0.5, 0, 0), is forbidden or nearly so: its Kane energy 2|p|²/m is under 0.01 eV. The first transition at that point whose mean Kane energy is 1 eV or more lies 0.37 eV higher.", "Some polarisation reaches 1 per μm at 4.98 eV, and at 5.32 eV all of them do, a spread of 0.34 eV. By axis, it is first reached at 5.32 eV along a, 4.98 eV along b and 5.12 eV along c.", "Up to 12 eV, the mean ε₂, smoothed, has peaks of 2.9 at 5.6 eV, 4.4 at 7.7 eV and 3.2 at 8.9 eV.", "The onsets share the error of HSE06's gap. In our tests on crystals other than halides to which it gave 4 to 6 eV, HSE06 missed 14 measured band gaps by 0.4 eV on average, nearly always too narrow, and 28 edges of absorption by as much, either way."]}, "run_times": {"this_property": ["HSE06 single point with band energies (44 atoms, 18 k-points, bands at 6 k-points): 41 s on 16 vCPUs (AMD EPYC).", "r²SCAN+rVV10 single point with independent-particle optics, 2 runs (44 atoms, 36 k-points): 20 s (1 k-point for the optics, 66 empty bands) and 3.0 min (104 empty bands) on 16 vCPUs (AMD EPYC).", "Together these used 65 vCPU-minutes."]}}